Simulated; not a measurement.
{"formula": "MnPd8Sn2", "space_group": "Immm", "property": "Mössbauer parameters", "of": {"nucleus": "119Sn"}, "method": {"name": "r²SCAN", "program": "dft", "known_error": "In our tests its isomer shifts missed 27 measured ones by 0.12 mm/s on average, and its splittings were typically a quarter off, and too large for tin(II)."}, "notes": ["The parameters are for atoms at rest. Velocities are for the γ ray of 23.87 keV. The splitting has the sign of eQVzz, for the excited level's tabulated quadrupole moment Q of −132 mb (Stone, IAEA, INDC(NDS)-0833, 2021).", "The hyperfine field rests on the calculated magnetic order, leaves out its orbital and dipolar parts, and isn't given as a value. At Sb in Pd₂MnSb it was 15% too large (Phys. Rev. C 13, OSTI 7362589).", "The isomer shift is against CaSnO₃ or SnO₂, from the density at the nucleus by a straight line that is fitted to the measured shifts of 27 sites. How well it ranks similar crystals hasn't been tested.", "Spin–orbit coupling is left out, which can move the gradients at and beside Sn. In our tests it moved some heavy elements' by next to nothing, and Bi's in Bi₂Se₃ by over half.", "The gradients are those of the magnetic state, whose order, uneven filling of the orbitals or slight distortion can give a site a gradient or an asymmetry that the structure's symmetry forbids.", "Where the asymmetry is near 1, the signs and Vzz's axis say little.", "The remaining notes are on the crystal's structure and ground state.", "r²SCAN can give a metal moments that are too large, or that the real one lacks, and can choose the wrong order."], "values": {"sites": {"Sn": {"isomer_shift_mm_per_s": 1.55, "quadrupole_splitting_mm_per_s": 0.24, "Vzz_1e21_V_per_m2": -2.64, "asymmetry": 0.82, "Vzz_axis": "along b", "contact_hyperfine_field_T": null}}}, "structure": {"cell": {"a": 4.116, "b": 7.259, "c": 12.062}, "sites": [["Mn", "2a", 0, 0, 0], ["Pd", "4h", 0, 0.2148, 0.5], ["Pd", "4j", 0.5, 0, 0.1501], ["Pd", "8l", 0, 0.2648, 0.1603], ["Sn", "4i", 0, 0, 0.319]], "relaxed_in": "r²SCAN", "starting_structure": "a calculated one from the Alexandria database"}, "ground_state": {"method": "r²SCAN", "program": "dft", "energy_above_hull_meV_per_atom": 46, "magnetic_order": "antiferromagnetic"}, "notes_on_the_results": {"notes": ["At Sn, a coarser mesh of k-points changes the quadrupole splitting by 0.02 mm/s.", "At Sn the calculation gives a contact hyperfine field of size 3.0 T.", "By Löwdin's projections, Sn's valence shell holds 1.35 s and 2.65 p electrons, of which the p orbital along the axis of Vzz holds 0.91 electrons, and the two across it 0.87 each on average. These counts move charge from anions to cations, so they compare only between sites with like neighbours, and to about 0.03 electron. In our tests an imbalance of under 0.2 electron followed the gradient poorly. In a few test crystals an s electron was worth about +3.6 mm/s of shift, and a p electron −0.4."]}, "run_times": {"this_property": ["r²SCAN single point with electric field gradients, 2 runs (22 atoms, spin-polarised): 2.0 min (240 k-points) and 2.5 min (528 k-points) on 16 vCPUs (Intel Xeon).", "r²SCAN single point (22 atoms, 240 k-points, spin-polarised): 2.2 min on 16 vCPUs (Intel Xeon).", "Together these used 1.8 vCPU-hours."]}}